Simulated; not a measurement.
{"formula": "ScTi4S8", "space_group": "R-3m", "property": "plasma frequency and Fermi velocity", "method": {"name": "r²SCAN", "program": "The DFT code and BoltzTraP2 26.3.1", "known_error": "In our tests on 28 metals, its plasma frequencies missed the measured ones by 13% in the median and were mostly too high, most of all in the magnets Fe and FeSn, at 1.7 and 2.6 times the measured."}, "notes": ["BoltzTraP2 interpolated the bands from 670 irreducible k-points. The sums over the Fermi surface are at 300 K, without spin–orbit coupling. The plasma frequency is Drude's, unscreened. All electrons are taken to have one mean free path λ, which isn't calculated. Correlations that make electrons heavier are left out."], "values": {"plasma_frequency_eV": 3.11, "rms_fermi_velocity_1e5_m_per_s": 3.94, "resistivity_times_mean_free_path_1e-16_ohm_m2": 21.2, "lowest_plasma_frequency_eV": 1.81, "highest_plasma_frequency_eV": 3.59, "resistivity_times_mean_free_path_along_best_axis_1e-16_ohm_m2": 15.9, "resistivity_times_mean_free_path_along_worst_axis_1e-16_ohm_m2": 63.6}, "structure": {"cell": {"a": 6.87, "c": 18.087}, "sites": [["Sc", "3a", 0, 0, 0], ["Ti", "3b", 0, 0, 0.5], ["Ti", "9d", 0.5, 0, 0.5], ["S", "6c", 0, 0, 0.2433], ["S", "18h", 0.1647, 0.8353, 0.5802]], "relaxed_in": "r²SCAN", "starting_structure": "a calculated one from the Alexandria database"}, "ground_state": {"method": "r²SCAN", "program": "dft", "energy_above_hull_meV_per_atom": 7, "magnetic_order": "none"}, "notes_on_the_results": {"notes": ["The plasma frequency is 3.59 eV in the ab plane and 1.81 along c, with a root mean square of 3.11. On their own k-mesh, these sums have 0.45 states per eV and atom at the Fermi level.", "The resistivity times λ is 15.9 × 10⁻¹⁶ Ω m² in the ab plane and 63.6 along c, with a harmonic mean of 21.2."]}, "run_times": {"this_property": ["r²SCAN single point with band energies, 7 runs (13 atoms, 6×6×6 k-mesh): from 9 s (bands at 44 k-points) to 29 s (bands at 320 k-points) on 16 vCPUs, summing to 2.4 min.", "BoltzTraP2, band interpolation and Boltzmann transport, 4 runs (13 atoms, 6 bands): from 2 s (44 irreducible k-points) to 6 s (670 irreducible k-points) on 4 vCPUs (AMD EPYC), summing to 14 s.", "Together these used 40 vCPU-minutes."]}}